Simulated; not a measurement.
{"formula": "CsTl2SbCl6", "space_group": "R3", "property": "relaxed structure and formation energy", "method": {"name": "r²SCAN+rVV10", "program": "our DFT code"}, "notes": ["The values with spin–orbit coupling rest on a further run, with no atom moved. All the others leave it out. In our tests on six compounds, our DFT code and VASP differed by 0.01 eV per atom on average in the coupling's effect on the formation energy.", "The hull is built from a list of measured and predicted phases of these elements, in the same method. Most of those were relaxed by a learned potential and then loosely by DFT, which in a few left the potential's cell as it was.", "Without spin–orbit coupling, which lowers free atoms of Tl, Pb, Bi and Po, the cohesive energy is too high.", "A label such as Tl1 counts that element's sites, in the structure's order.", "The formation energy is relative to bcc Cs, hcp Tl, rhombohedral Sb and Cl₂ molecules.", "Our list of phases has no other structure of this formula, so none was compared.", "Without spin–orbit coupling, the gap in r²SCAN+rVV10 of a halide of Tl or Pb is typically about 10% too narrow.", "With spin–orbit coupling a gap in r²SCAN+rVV10 is usually too narrow, so it needn't be nearer the real one than the gap without."], "caution": "Some of these results are doubtful; see the notes after them.", "structure": {"cell": {"a": 8.157, "c": 17.595}, "sites": [["Cs", "3a", 0, 0, 0], ["Tl", "3a", 0, 0, 0.2373], ["Tl", "3a", 0, 0, 0.765], ["Sb", "3a", 0, 0, 0.5315], ["Cl", "9b", 0.0491, 0.3384, 0.1287], ["Cl", "9b", 0.0956, 0.6769, 0.2904]], "relaxed_in": "r²SCAN+rVV10", "before_relaxation": {"source": "a calculated one from the Alexandria database", "space_group": "R3", "cell": {"a": 8.005, "c": 20.714}, "sites": [["Cs", "3a", 0, 0, 0], ["Tl", "3a", 0, 0, 0.2034], ["Tl", "3a", 0, 0, 0.7216], ["Sb", "3a", 0, 0, 0.515], ["Cl", "9b", 0.054, 0.3634, 0.1126], ["Cl", "9b", 0.08, 0.6754, 0.2619]]}}, "values": {"formation_energy_eV_per_atom": -1.358, "energy_above_hull_meV_per_atom": 81, "cohesive_energy_eV_per_atom": 2.97, "band_gap_eV": 3.26, "gap_is_direct": false, "least_direct_gap_eV": 3.32, "density_g_per_cm3": 4.3, "volume_Å3_per_atom": 33.8, "magnetic_order": "none", "formation_energy_with_spin_orbit_eV_per_atom": -1.318, "band_gap_with_spin_orbit_eV": 3.11, "least_direct_gap_with_spin_orbit_eV": 3.17, "dimensions_of_bonding": 3, "is_polar": true, "nearest_neighbours_Å": {"Sb–Cl": 2.56, "Tl–Cl": 3.15, "Cs–Cl": 3.3}, "neighbours": {"Cs": "6 Cl (3 at 3.30 and 3 at 3.44 Å)", "Tl1": "6 Cl (3 at 3.21 and 3 at 3.24 Å)", "Tl2": "6 Cl (3 at 3.15 and 3 at 3.18 Å)", "Sb": "6 Cl (3 at 2.56 and 3 at 2.80 Å) [SbCl₆ octahedron, angles 81 to 102°]", "Cl1": "1 Sb at 2.80 Å, 2 Tl at 3.15 and 3.21 Å and 1 Cs at 3.44 Å", "Cl2": "1 Sb at 2.56 Å, 2 Tl at 3.18 and 3.24 Å and 1 Cs at 3.30 Å"}, "lowest_mixture_of_other_formulas": [{"formula": "Cs3Sb2Cl9", "space_group": "P-3m1", "share_of_atoms": 0.467, "formation_energy_eV_per_atom": -1.716, "structure_is_from": "the Materials Project"}, {"formula": "TlCl", "space_group": "Pm-3m", "share_of_atoms": 0.267, "formation_energy_eV_per_atom": -1.214, "structure_is_from": "the Materials Project"}, {"formula": "Tl2SbCl5", "space_group": "P2_1/c", "share_of_atoms": 0.267, "formation_energy_eV_per_atom": -1.181, "structure_is_by_analogy": true}], "energy_above_that_mixture_meV_per_atom": 81}, "notes_on_the_results": {"notes": ["DFT reaches this structure both by itself and after a learned potential has taken the relaxation's first steps. No distortion of lower symmetry was looked for, except any that an order of spins or orbitals brings, so the crystal may be unstable against one.", "The crystal's relaxation moved far from the starting structure.", "Through its 6 Cl, Tl1 shares edges with 3 Sb, and corners with 6 Tl (Tl–Cl–Tl 113 to 130°). Through its 6 Cl, Tl2 shares a face with 1 Sb, and corners with 6 Tl (Tl–Cl–Tl 113 to 130°) and 3 Sb. Through its 6 Cl, Sb shares a face with 1 Tl, edges with 3 Tl, and corners with 3 Tl. That count leaves out Cs.", "No moments survive from a start with parallel spins.", "The band gap is indirect, from Γ to the zone-boundary point k = (0, 0, 1.5). The least direct gap lies at the zone-boundary point k = (0, 0, 1.5). Here k is in the reciprocal axes of the conventional cell."], "on_the_method": {"known_error": "On compounds with a large volume per atom in our tests, it missed measured formation enthalpies by 0.06 eV per atom and volumes by 1.7% on average. Its competing phases and elements may have used any of our builds. Put on one zero, their energies agreed within 0.13 meV per atom in nine of ten, but about one magnetic run in fifty ended in another state."}}, "run_times": {"relaxation_and_ground_state": ["The learned potential PET-MAD, first guess at the structure, which DFT may not use (10 atoms): 12 s on 4 vCPUs (AMD EPYC).", "Our DFT code, r²SCAN+rVV10 single point, 4 runs (10 atoms): from 9 s (3×3×3 k-mesh) to 24 s (3×3×3 k-mesh, spin-polarised) on 4 vCPUs (Intel Xeon), summing to 61 s.", "Our DFT code, r²SCAN+rVV10 relaxation, 4 runs (10 atoms): from 9 s (3×3×3 k-mesh, 2 steps) to 32 s (16 k-points, 10 steps) on 4 vCPUs (Intel Xeon), summing to 76 s.", "Our DFT code, r²SCAN+rVV10 single point with band energies (10 atoms, 3×3×3 k-mesh, bands at 47 k-points): 10 s on 16 vCPUs (Intel Xeon).", "Our DFT code, r²SCAN+rVV10 single point with band energies (10 atoms, 3×3×3 k-mesh, bands at 6 k-points): 12 s on 4 vCPUs (Intel Xeon).", "Our DFT code, r²SCAN+rVV10+SOC single point with band energies, 2 runs (10 atoms, 3×3×3 k-mesh): 10 s (with a search for the band edges over many further k-points) and 15 s (bands at 10 k-points) on 16 vCPUs (Intel Xeon).", "Together these used 20 vCPU-minutes."]}}